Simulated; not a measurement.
{"formula": "CuAlSeS", "space_group": "Cc", "property": "piezoelectric response", "method": {"name": "r²SCAN, from the Berry phases and stresses of strained cells, the Born charges and the vibrations at Γ, at 0 K", "program": "dft", "known_error": "In our tests of r²SCAN on three crystals like wurtzite, d₃₃ was 2 to 20% from the measured one, and a soft crystal's coefficients, or those whose electrons' and atoms' parts largely cancel, can be much further off."}, "notes": ["The coefficients are the independent ones of one domain, in Voigt's notation, with x along a and y in the plane of a and b. e is for a held strain, and d for a free crystal.", "The remaining notes are on the crystal's structure and ground state.", "r²SCAN puts Cu's and Ag's filled d levels too high, so such a compound's gap is typically 0.6 to 1.1 eV too narrow, and can close."], "caution": "Some of these results are doubtful; see the notes after them.", "structure": {"cell": {"a": 7.699, "b": 7.698, "c": 6.584, "beta": 125.29}, "sites": [["Cu", "4a", 0, 0.1403, 0], ["Al", "4a", 0.0209, 0.3812, 0.5003], ["Se", "4a", 0.1401, 0.1245, 0.7501], ["S", "4a", 0.1361, 0.3801, 0.2506]], "relaxed_in": "r²SCAN", "starting_structure": "a calculated one from the Open Quantum Materials Database"}, "values": {"largest_longitudinal_e_C_per_m2": 0.19, "largest_longitudinal_d_pC_per_N": 1.8, "largest_shear_d_pC_per_N": 2.6, "size_of_hydrostatic_d_pC_per_N": 0.7, "largest_longitudinal_g_mV_m_per_N": 24.1, "largest_thickness_coupling_k2_percent": 0.3, "largest_shear_thickness_coupling_k2_percent": 0.4, "largest_clamped_film_e31f_C_per_m2": 0.11, "largest_harvesting_figure_GPa": 0.2, "e_C_per_m2": {"e11": -0.13, "e12": -0.02, "e13": -0.02, "e15": -0.1, "e24": 0.1, "e26": 0.0, "e31": -0.06, "e32": 0.06, "e33": 0.0, "e35": 0.0}, "d_pC_per_N": {"d11": -1.3, "d12": -0.1, "d13": 0.6, "d15": -2.1, "d24": 2.2, "d26": -0.1, "d31": -0.6, "d32": 0.7, "d33": 0.0, "d35": 0.0}, "elastic_constants_GPa": {"C11": 131, "C12": 39.2, "C13": 66.5, "C22": 131, "C23": 66.8, "C33": 111, "C44": 48.2, "C55": 48.2, "C66": 22.6, "C15": -0.9, "C25": 1.9, "C35": 0.3, "C46": 0.3}}, "ground_state": {"method": "r²SCAN", "program": "dft", "energy_above_hull_meV_per_atom": 5, "magnetic_order": "none"}, "notes_on_the_results": {"notes": ["The longitudinal e is largest in size along (x, y, z) = (0.92, 0.00, 0.40), at −0.19 C/m². Of that, +0.49 comes from the electrons with the atoms held, and −0.68 from the atoms' shifts, to which the vibration at 344 cm⁻¹ (74% Al and 26% Se, by kinetic energy) gives −0.35.", "A plate's most nearly longitudinal thickness vibration has a coupling k² of up to 0.3%, with the plate's normal along (x, y, z) = (0.94, 0.00, 0.35). Along it, the static permittivity with the cell held is 8.5, and the stiffness against stretching is 137 GPa. A shear thickness vibration's k² is up to 0.4%, with the normal along (x, y, z) = (−0.98, 0.00, 0.21). Its motion is along (x, y, z) = (0.28, 0.00, 0.96), with an e of 0.11 C/m² in size and a stiffness at zero field of 43.7 GPa. The static permittivity along that normal is 8.3.", "In a film that its substrate holds in the plane, the transverse coefficient e₃₁,f, which is the charge on its faces for a stretch in the plane, is up to 0.11 C/m² in size, with the film's normal along (x, y, z) = (−0.73, 0.00, 0.69). With that normal, e₃₁,f is +0.11 C/m² for a stretch along (x, y, z) = (0.69, 0.00, 0.73), against +0.08 for one across that. Of the +0.11, −0.43 comes from the electrons with the atoms held, and +0.54 from the atoms' shifts. The harvesting figure e₃₁,f²/ε is up to 0.2 GPa, with the normal along (x, y, z) = (−0.73, 0.00, 0.69), where the film's relative permittivity is 8.3.", "In size, the largest longitudinal d is 1.8 pC/N, along (x, y, z) = (0.93, 0.00, 0.36). The largest voltage coefficient g of a plate with electrodes on its faces, which is d over the free crystal's permittivity, both along its normal, is 24.1 mV m/N, along (x, y, z) = (0.94, 0.00, 0.35). The largest shear coefficient of any cut is 2.6 pC/N in size, with the field along (x, y, z) = (−0.97, 0.00, 0.25), and the shear in a plane that contains the field. The hydrostatic coefficient, which is the polarisation that an equal pressure on all sides gives, is 0.7 pC/N in size.", "The electrons' and the atoms' parts largely cancel, so e and the figures that follow from it are rough."]}, "run_times": {"this_property": ["r²SCAN DFPT Γ-point phonons, permittivity and Born charges with their ground state (8 atoms, 100 k-points, further k-points of its own for the field's response): 51 s on 16 vCPUs (AMD EPYC).", "r²SCAN single point with Berry-phase polarisation, 9 runs (8 atoms, 180 k-points): 37 to 59 s each on 4 vCPUs (AMD EPYC), summing to 7.0 min.", "Together these used 42 vCPU-minutes."]}}